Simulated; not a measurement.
{"formula": "ZrGeTe4", "space_group": "Cmc2_1", "property": "relaxed structure and ground state", "method": {"name": "optB86b-vdW", "program": "VASP 6.6.1", "in_general": "The crystal is relaxed with density functional theory in VASP, a plane-wave PAW code, using optB86b-vdW, a nonlocal van der Waals functional, with spin. DFT starts from a learned potential's guess (PET-MAD or PET-OMat) where that lies near the starting structure, and from the starting structure too where the guess goes far. A few collinear magnetic orders are tried wherever a moment survives, and the relaxation keeps the starting symmetry unless such an order lowers it. All this is at 0 K, for perfectly ordered crystals, without zero-point energy, spin–orbit coupling or a Hubbard U. VASP gives the energies, forces and stresses, and our own optimiser moves the atoms and the cell, with the stress corrected for the finite cutoff.", "caveats": ["Spin–orbit coupling, which is left out, may narrow or close this gap. In our tests on 257 tellurides, pooled over methods from PBE and r²SCAN to hybrids and G₀W₀, it took 0.2 eV off the gap in the median, and up to 0.6."]}, "structure": {"cell": {"a": 3.995, "b": 16.048, "c": 11.045}, "sites": [["Zr", "4a", 0, 0.1514, 0], ["Ge", "4a", 0, 0.2717, 0.1895], ["Te", "4a", 0, 0.1177, 0.7268], ["Te", "4a", 0, 0.2209, 0.4254], ["Te", "4a", 0, 0.3993, 0.6888], ["Te", "4a", 0, 0.4843, 0.4693]], "relaxed_in": "optB86b-vdW", "starting_structure": "a measured one from the Crystallography Open Database", "before_relaxation": {"space_group": "Cmc2_1", "cell": {"a": 3.979, "b": 15.93, "c": 10.996}, "sites": [["Zr", "4a", 0, 0.1516, 0], ["Ge", "4a", 0, 0.2722, 0.1904], ["Te", "4a", 0, 0.1187, 0.7267], ["Te", "4a", 0, 0.221, 0.4236], ["Te", "4a", 0, 0.4, 0.6875], ["Te", "4a", 0, 0.4846, 0.4709]]}}, "values": {"volume_Å3_per_atom": 29.5, "density_g_per_cm3": 6.33, "formation_energy_eV_per_atom": -0.522, "band_gap_eV": 0.2, "least_direct_gap_eV": 0.28, "magnetic_order": "none"}, "measured": ["Measured at 150 K: a = 3.979 Å, b = 15.930 Å and c = 10.996 Å (Lee et al., Acta Crystallographica E, 2007; COD 2215468). The relaxed volume is 1.6% larger. In the measured cell, the relaxed fractional coordinates put every atom within 0.02 Å of its measured place."], "notes_on_the_results": {"notes": ["Relaxed ZrGeTe₄: space group Cmc2_1, 12 atoms in the primitive cell, 29.50 Å³ per atom, 6.33 g/cm³", "Neighbours: Zr has 1 Ge at 2.85 Å and 7 Te at 2.97 to 3.07 Å. Ge has 5 Te (2 at 2.70, 1 at 2.73 and 2 at 3.39 Å) and 1 Zr at 2.85 Å [2 more Te at 3.54 Å]. Te1 has 2 Ge at 2.70 Å (95° apart) and 1 Zr at 3.07 Å. Te2 has 1 Ge at 2.73 Å and 2 Zr at 2.98 Å. Te3 has 1 Te at 2.78 Å, 2 Zr at 3.00 Å and 2 Ge at 3.39 Å. Te4 has 1 Te at 2.78 Å and 2 Zr at 2.97 Å. The shortest Zr–Zr distance is 3.99 Å and Ge–Ge 3.99 Å.", "The strongest bonds, judged by their lengths, form layers, and the shortest contact between those is Te–Te at 3.62 Å.", "DFT ends in this structure both from the starting structure and from a learned potential's guess.", "Formation energy: −0.522 eV per atom, from hcp Zr (space group P6_3/mmc), Ge (space group Fd-3m) and trigonal Te (space group P3_121).", "Magnetism: no moments survive from a start with parallel spins.", "Band gap (optB86b-vdW): 0.20 eV, indirect, from the zone-boundary point k = (0, 1, 0) to the zone-boundary point k = (0, 0, 0.5). The least direct gap is 0.28 eV, at the zone-boundary point k = (0, 1, 0). Spin–orbit coupling, which is left out, may narrow or close this gap. In our tests on 257 tellurides, pooled over methods from PBE and r²SCAN to hybrids and G₀W₀, it took 0.2 eV off the gap in the median, and up to 0.6. Here k is in the reciprocal axes of the conventional cell."]}, "run_times": {"this_calculation": ["VASP, optB86b-vdW single point, 4 runs (12 atoms): from 63 s (20 k-points, spin-polarised, light settings) to 1.7 min (80 k-points) on 16 vCPUs, summing to 5.5 min.", "The learned potential PET-OMat, finite-difference Hessian to precondition DFT's relaxation, 3 runs (12 atoms): 8 to 11 s each on 4 vCPUs (AMD EPYC), summing to 30 s.", "VASP, optB86b-vdW relaxation, 3 runs (12 atoms): from 4.5 min (20 k-points, 4 steps) to 8.3 min (48 k-points, 6 steps) on 16 vCPUs, summing to 19 min.", "VASP, optB86b-vdW single point with band energies (12 atoms, 81 k-points, bands at 119 k-points): 3.2 min on 16 vCPUs (Intel Xeon).", "Together these used 7.4 vCPU-hours."]}}